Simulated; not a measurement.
{"material": "amorphous SiO₂/largely crystalline HfO₂ with an oxide layer of 50% Ra and 50% Zr", "family": "dipole layers between amorphous silica and largely crystalline hafnia", "design": {"dopant": "Zr", "codopant": "Ra", "share": 50}, "added_cations_1e14_per_cm2": {"Ra": 3.63, "Zr": 3.63}, "method": "Learned potentials made this structure. NEP89 quenched the two films, and PET-MAD relaxed them, and then, with every mass set to 25 u, melted the middle of the stack at 5000 K, held it at 3200 K for 4.5 ps, cooled it to 1400 K in 9 ps and then to 100 K, and relaxed it. r²SCAN at 500 eV (PAW, Γ point, dipole correction) then relaxed it for up to 12 steps, towards 0.12 eV/Å. Atoms tagged 0 stayed where the potentials put them, and those tagged 2 moved as one body. The undoped stacks' and crystalline oxides' values were calculated beforehand in the DFT code, with the same PAW files. A threshold shift is the vacuum step of a blank, which is the same stack with a layer of HfO₂, less this stack's.", "check_against_measurements": "This method missed its check: for six elements, differences between mean shifts were 0.32 V off, where 0.25 was allowed and predicting no change gives 0.44. That supports a large change's direction, and not its size. The other quantities are unchecked. No measured shift was compared for Ra. No measured shift was compared for Zr.", "limits": "There is no silicon channel, gate metal or fixed charge, and the layer was put at the interface by hand. The potentials have no explicit long-range electrostatics. PET-MAD's energies favour large dipoles more than r²SCAN's do, so it probably exaggerates differences between layers. The slab's free faces can set its gap. The melt's height is fixed by an assumed volume for each oxide, which the added thickness mostly repeats.", "note": "This is one small glass. Its step scatters from glass to glass by 0.6 to 1.2 V, depending on the layer, so only the mean of many is a prediction. A state's shares are as the DFT code divides it among the atoms, and another division would give other shares.", "zero_of_the_shifts": "The blank only adds HfO₂ to HfO₂, which should shift nothing, yet its vacuum step lies 0.26 ± 0.05 V from that of the stack with no layer, for an unknown cause. So the zero of these shifts is unsure by about that much, and those from the blank were mostly more negative than the measured ones.", "threshold_shift_of_all_cells_V": {"mean": -0.737, "standard_error": 0.071, "cells": 128, "mean_from_the_stack_with_no_layer": -0.472}, "r2SCAN": {"vacuum_step_hafnia_less_silica_eV": 0.549, "slab_gap_eV": 2.602, "highest_filled_state_shares": {"Si": 0.0, "O": 0.95, "Hf": 0.02, "Zr": 0.02, "Ra": 0.01}, "lowest_empty_state_shares": {"Si": 0.49, "O": 0.5, "Hf": 0.0, "Zr": 0.01, "Ra": 0.0}, "threshold_shift_V": -1.953, "largest_force_left_eV_per_angstrom": 0.08, "dopants": {"Ra": {"effective_coordination_number": 5.52, "oxygen_bond_angstrom": 2.803, "share_of_its_oxygens_on_Si": 0.3, "share_of_its_oxygens_on_Hf": 0.65}, "Zr": {"effective_coordination_number": 4.46, "oxygen_bond_angstrom": 2.023, "share_of_its_oxygens_on_Si": 0.43, "share_of_its_oxygens_on_Hf": 0.21}}, "Si_O_Si_bridges": 42, "oxygens_on_one_Si": 11, "O_O_bonds": 0}, "structure_from_the_learned_potentials": {"cell_angstrom": [10.5, 10.5, 30.0], "elements": "Si O Si O O Si Si O Si O O O O Si O Si O O O O Si O Si O O Si Si Si O O O O Si O O Si O O O Si O O O Si O Si O O O O O O O Si Si O O O O O O O Si Si Si O Si O O Si O O O Hf O O O Hf Hf O Hf O O O O O O O O O O Hf O O O Hf O O O Hf O O O O O Hf O O O Hf O Hf O Hf Hf O Hf O O O O O Hf Hf O Hf Hf O O O Hf O Hf Hf O O Hf O O O Hf O Hf Hf O O O Zr O O Ra O Ra Ra Zr O Zr O O O O Zr O Ra", "tags": "00001100011011111111101000011110101011010100110101001100111000000000110012211121221212212221111111212211222122122122121112221111221221122122211111111111111111111111", "positions_angstrom": [[4.75, 7.036, 8.839], [2.42, 5.132, 6.093], [0.911, 1.338, 6.358], [9.968, 1.146, 5.589], [4.773, 7.157, 16.328], [7.168, 5.486, 9.433], [4.015, 5.354, 6.471], [6.361, 6.863, 9.049], [9.177, 10.267, 6.022], [10.059, 8.027, 9.816], [5.485, 1.228, 12.321], [8.077, 5.046, 8.192], [4.951, 4.039, 12.097], [4.078, 1.211, 11.454], [8.147, 5.591, 10.7], [10.438, 5.961, 17.472], [3.293, 4.509, 10.241], [10.224, 9.55, 12.006], [4.598, 2.133, 10.08], [2.066, 8.744, 9.724], [1.797, 4.656, 9.631], [4.184, 5.686, 8.08], [3.239, 8.768, 10.861], [8.884, 2.545, 8.304], [4.571, 6.675, 5.683], [6.017, 2.934, 6.446], [1.333, 4.062, 6.687], [6.641, 0.3, 11.646], [0.243, 7.488, 17.0], [8.114, 0.591, 12.234], [5.942, 9.382, 11.778], [9.097, 10.41, 7.662], [0.356, 3.412, 12.205], [2.568, 8.235, 5.702], [2.988, 1.996, 12.257], [8.727, 3.839, 7.331], [9.693, 0.744, 10.084], [6.778, 0.747, 10.049], [7.56, 3.459, 6.241], [9.582, 8.176, 11.342], [10.188, 4.301, 6.694], [9.469, 4.212, 12.546], [1.618, 2.688, 5.852], [0.97, 7.788, 9.055], [1.399, 6.214, 9.337], [9.653, 0.568, 11.687], [4.386, 8.223, 7.779], [3.774, 10.326, 10.669], [6.209, 0.022, 7.698], [10.475, 1.808, 12.314], [0.701, 8.116, 7.52], [10.209, 9.089, 5.502], [10.015, 6.804, 12.19], [4.724, 3.817, 10.534], [6.171, 10.5, 6.068], [0.667, 1.459, 7.958], [0.808, 3.92, 10.704], [6.003, 4.41, 9.769], [4.29, 7.555, 10.317], [5.818, 1.536, 5.607], [7.659, 10.104, 5.492], [1.819, 3.884, 8.208], [4.148, 8.184, 6.156], [5.887, 1.155, 8.808], [1.2, 8.951, 6.216], [4.926, 4.071, 6.054], [9.696, 1.158, 8.548], [5.078, 9.391, 5.567], [8.009, 8.186, 11.47], [8.788, 5.626, 12.203], [1.77, 10.483, 6.228], [5.759, 2.565, 8.017], [0.959, 9.979, 18.539], [4.319, 2.507, 24.084], [0.318, 9.51, 22.495], [4.173, 4.249, 20.601], [3.528, 10.484, 17.567], [5.383, 9.483, 20.446], [6.985, 7.756, 22.981], [1.464, 0.706, 20.838], [4.321, 6.005, 24.082], [3.176, 0.757, 24.505], [6.726, 5.998, 18.912], [5.618, 7.755, 24.453], [1.334, 2.485, 18.807], [0.321, 6.009, 22.495], [5.569, 9.509, 22.497], [9.192, 5.964, 18.599], [0.366, 4.256, 24.45], [8.095, 2.506, 22.692], [8.097, 6.007, 22.69], [0.034, 2.565, 20.385], [6.69, 7.769, 20.853], [2.593, 4.165, 16.972], [3.911, 2.497, 18.775], [5.202, 6.014, 20.27], [3.436, 5.543, 14.422], [4.158, 0.6, 20.395], [8.425, 4.257, 24.503], [0.119, 6.067, 20.445], [5.566, 2.508, 22.496], [3.177, 7.758, 24.504], [4.107, 5.605, 18.48], [1.366, 7.786, 20.765], [0.316, 2.506, 22.492], [9.57, 2.506, 24.08], [3.174, 4.257, 24.508], [8.509, 0.534, 17.087], [5.616, 4.256, 24.453], [9.573, 9.506, 24.083], [6.706, 0.807, 20.82], [9.57, 6.006, 24.08], [0.369, 0.758, 24.452], [7.92, 4.238, 19.222], [1.734, 4.257, 22.979], [2.847, 9.508, 22.693], [9.784, 9.416, 16.983], [5.569, 6.006, 22.496], [9.151, 2.633, 18.784], [9.451, 0.824, 20.567], [9.386, 4.342, 20.619], [8.427, 0.759, 24.507], [4.321, 9.507, 24.082], [6.984, 0.757, 22.982], [7.614, 6.075, 13.191], [0.109, 9.5, 20.393], [7.862, 7.765, 19.151], [4.258, 7.84, 20.123], [2.844, 2.508, 22.694], [2.848, 6.006, 22.693], [5.282, 2.475, 20.358], [5.617, 0.758, 24.454], [1.733, 0.756, 22.978], [2.721, 4.187, 19.022], [1.457, 4.272, 20.799], [8.096, 9.507, 22.699], [1.736, 7.757, 22.979], [6.549, 9.541, 18.837], [8.427, 7.754, 24.507], [0.368, 7.758, 24.451], [6.983, 4.257, 22.979], [0.347, 9.856, 15.476], [8.04, 0.82, 19.091], [2.615, 0.871, 19.054], [6.635, 2.508, 18.78], [2.927, 8.406, 12.353], [1.133, 5.692, 18.634], [6.351, 7.592, 12.45], [6.7, 4.182, 20.808], [6.363, 8.156, 14.247], [2.862, 8.003, 17.936], [4.299, 3.108, 15.105], [1.365, 7.591, 14.162], [0.437, 2.488, 16.099], [6.648, 6.978, 15.887], [10.178, 4.91, 16.339], [3.476, 3.74, 13.47], [8.04, 7.996, 16.995], [9.352, 7.64, 20.562], [9.065, 9.445, 19.02], [1.39, 3.78, 13.378], [4.246, 5.039, 16.23], [6.305, 5.054, 16.069], [5.504, 1.108, 16.405]]}, "structure_after_r2SCAN": {"cell_angstrom": [10.5, 10.5, 30.0], "elements": "Si O Si O O Si Si O Si O O O O Si O Si O O O O Si O Si O O Si Si Si O O O O Si O O Si O O O Si O O O Si O Si O O O O O O O Si Si O O O O O O O Si Si Si O Si O O Si O O O Hf O O O Hf Hf O Hf O O O O O O O O O O Hf O O O Hf O O O Hf O O O O O Hf O O O Hf O Hf O Hf Hf O Hf O O O O O Hf Hf O Hf Hf O O O Hf O Hf Hf O O Hf O O O Hf O Hf Hf O O O Zr O O Ra O Ra Ra Zr O Zr O O O O Zr O Ra", "tags": "00001100011011111111101000011110101011010100110101001100111000000000110012211121221212212221111111212211222122122122121112221111221221122122211111111111111111111111", "positions_angstrom": [[4.75, 7.036, 8.839], [2.42, 5.132, 6.093], [0.911, 1.338, 6.358], [9.968, 1.146, 5.589], [4.802, 7.055, 16.234], [7.168, 5.488, 9.437], [4.015, 5.354, 6.471], [6.361, 6.863, 9.049], [9.177, 10.267, 6.022], [10.073, 8.004, 9.828], [5.503, 1.189, 12.27], [8.077, 5.046, 8.192], [4.961, 3.983, 12.086], [4.098, 1.176, 11.414], [8.153, 5.604, 10.686], [10.327, 5.973, 17.329], [3.305, 4.487, 10.222], [10.252, 9.535, 11.986], [4.63, 2.111, 10.045], [2.079, 8.756, 9.674], [1.806, 4.656, 9.635], [4.184, 5.686, 8.08], [3.24, 8.772, 10.832], [8.884, 2.545, 8.304], [4.571, 6.675, 5.683], [6.017, 2.934, 6.446], [1.333, 4.062, 6.687], [6.664, 0.265, 11.608], [0.168, 7.492, 16.866], [8.126, 0.557, 12.219], [5.948, 9.35, 11.702], [9.097, 10.41, 7.662], [0.346, 3.4, 12.189], [2.568, 8.235, 5.702], [2.989, 1.949, 12.194], [8.727, 3.839, 7.331], [9.696, 0.725, 10.07], [6.813, 0.733, 10.017], [7.56, 3.459, 6.241], [9.593, 8.156, 11.361], [10.188, 4.301, 6.694], [9.44, 4.18, 12.489], [1.618, 2.688, 5.852], [0.97, 7.788, 9.055], [1.419, 6.214, 9.318], [9.668, 0.541, 11.679], [4.386, 8.223, 7.779], [3.809, 10.31, 10.587], [6.209, 0.022, 7.698], [10.474, 1.798, 12.275], [0.701, 8.116, 7.52], [10.209, 9.089, 5.502], [10.013, 6.776, 12.196], [4.734, 3.793, 10.531], [6.171, 10.5, 6.068], [0.667, 1.459, 7.958], [0.807, 3.921, 10.686], [6.001, 4.416, 9.762], [4.26, 7.528, 10.3], [5.818, 1.536, 5.607], [7.659, 10.104, 5.492], [1.819, 3.884, 8.208], [4.148, 8.184, 6.156], [5.887, 1.155, 8.808], [1.2, 8.951, 6.216], [4.926, 4.071, 6.054], [9.696, 1.158, 8.548], [5.078, 9.391, 5.567], [8.026, 8.19, 11.484], [8.785, 5.616, 12.198], [1.77, 10.483, 6.228], [5.759, 2.565, 8.017], [0.863, 9.944, 18.396], [4.202, 2.487, 23.945], [0.202, 9.49, 22.356], [4.057, 4.224, 20.482], [3.517, 10.392, 17.534], [5.268, 9.46, 20.303], [6.868, 7.737, 22.842], [1.369, 0.672, 20.7], [4.205, 5.985, 23.944], [3.059, 0.737, 24.367], [6.633, 6.002, 18.777], [5.501, 7.735, 24.314], [1.238, 2.449, 18.664], [0.204, 5.989, 22.356], [5.453, 9.489, 22.358], [9.098, 5.963, 18.462], [0.25, 4.236, 24.311], [7.978, 2.487, 22.553], [7.981, 5.987, 22.551], [-0.067, 2.56, 20.236], [6.595, 7.77, 20.726], [2.52, 4.133, 16.831], [3.81, 2.469, 18.656], [5.106, 5.982, 20.144], [3.479, 5.486, 14.354], [4.055, 0.587, 20.3], [8.309, 4.237, 24.364], [0.018, 6.046, 20.303], [5.45, 2.488, 22.358], [3.061, 7.738, 24.366], [4.038, 5.541, 18.358], [1.267, 7.756, 20.617], [0.199, 2.486, 22.354], [9.454, 2.486, 23.941], [3.058, 4.238, 24.369], [8.44, 0.53, 16.984], [5.5, 4.236, 24.314], [9.457, 9.486, 23.945], [6.606, 0.787, 20.694], [9.454, 5.986, 23.942], [0.252, 0.738, 24.313], [7.811, 4.23, 19.083], [1.617, 4.237, 22.84], [2.731, 9.488, 22.554], [9.732, 9.422, 16.893], [5.453, 5.986, 22.357], [9.058, 2.638, 18.65], [9.36, 0.822, 20.439], [9.27, 4.337, 20.483], [8.311, 0.739, 24.369], [4.204, 9.487, 23.943], [6.867, 0.737, 22.843], [7.593, 6.04, 13.177], [0.025, 9.478, 20.26], [7.768, 7.77, 19.041], [4.173, 7.8, 20.011], [2.728, 2.488, 22.556], [2.732, 5.986, 22.554], [5.175, 2.457, 20.226], [5.501, 0.739, 24.316], [1.617, 0.736, 22.839], [2.612, 4.144, 18.878], [1.344, 4.251, 20.658], [7.979, 9.487, 22.56], [1.619, 7.737, 22.84], [6.464, 9.552, 18.71], [8.31, 7.734, 24.368], [0.252, 7.738, 24.312], [6.867, 4.237, 22.84], [0.215, 9.875, 15.342], [7.947, 0.808, 18.984], [2.542, 0.835, 18.923], [6.539, 2.488, 18.661], [2.895, 8.441, 12.314], [1.022, 5.646, 18.475], [6.352, 7.576, 12.447], [6.586, 4.178, 20.665], [6.353, 8.15, 14.213], [2.756, 7.914, 17.824], [4.3, 3.041, 15.062], [1.367, 7.629, 14.222], [0.254, 2.507, 16.047], [6.669, 6.852, 15.822], [10.048, 4.978, 16.152], [3.462, 3.695, 13.476], [7.977, 7.982, 16.896], [9.252, 7.609, 20.441], [8.969, 9.439, 18.926], [1.371, 3.758, 13.356], [4.251, 4.96, 16.198], [6.327, 4.93, 16.05], [5.521, 0.978, 16.348]]}, "run_times": ["melt and quench of 2 cells with the learned potential PET-MAD, 64 runs (164 atoms): 1,951 to 5,797 s each on 4 vCPUs (AMD EPYC, Intel Xeon).", "r²SCAN relaxation, 128 runs (164 atoms): 260 to 1,866 s each on 16 vCPUs (AMD EPYC, Intel Xeon).", "HSE06 single point, 4 runs (164 atoms): 632 to 1,075 s each on 16 vCPUs (AMD EPYC, Intel Xeon)."]}